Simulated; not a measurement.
{"series": "Ions by the loss of Cl from ZnClX, in the gas", "what_changes": "the ligand X", "about": "These values are gathered from the members' own records, and the series may have further members that aren't given here. A pair of members is compared in the methods that have both. The methods disagree on it if two put it in opposite orders, each by more than any stated margin, and it's otherwise too close to tell if one is within that margin. Signs are counted likewise. A percentage is null where the mean size is within the margin. Agreement between methods doesn't show that they're right.", "quantities": [{"quantity": "the threshold at 0 K of dissociative attachment, with the electron on what is lost, in eV", "methods_and_checks": ["A threshold is the least energy that an electron has to bring for the parts at rest, with no barrier or resonance calculated, and a negative one means that the step gives out energy. Single points in PySCF, in a triple-zeta basis with diffuse functions (quadruple zeta for CCSD(T)), on ωB97X-D3(BJ) structures, with a shared spin–orbit shift and, unless the value is vertical, zero-point energy. A member may never have been made. Each ion has the lowest form that any start reached. Other isomers weren't searched for, and may lie lower. Thresholds of attachment aren't checked against measurements."], "members": [{"member": "e⁻ + ZnCpCl → ZnCp + Cl⁻ (X = Cp)", "ωB97M-V": 0.81, "PBE0-D3(BJ)": 0.8, "r²SCAN-D4": 0.76, "B2GP-PLYP-D3(BJ)": 0.78, "CCSD(T)": 0.88}, {"member": "e⁻ + Zn(allyl)Cl → Zn(allyl) + Cl⁻ (X = allyl, allyl)", "ωB97M-V": 0.99, "PBE0-D3(BJ)": 0.94, "r²SCAN-D4": 0.91, "B2GP-PLYP-D3(BJ)": 0.98, "CCSD(T)": 1.1}, {"member": "e⁻ + ZnHCl → ZnH + Cl⁻ (X = H)", "ωB97M-V": 1.06, "PBE0-D3(BJ)": 1.03, "r²SCAN-D4": 1.03, "B2GP-PLYP-D3(BJ)": 1.06, "CCSD(T)": 1.18}, {"member": "e⁻ + ZnMeCl → ZnMe + Cl⁻ (X = Me)", "ωB97M-V": 1.12, "PBE0-D3(BJ)": 1.1, "r²SCAN-D4": 1.09, "B2GP-PLYP-D3(BJ)": 1.11, "CCSD(T)": 1.23}, {"member": "e⁻ + ZnEtCl → ZnEt + Cl⁻ (X = Et)", "ωB97M-V": 1.07, "PBE0-D3(BJ)": 1.05, "r²SCAN-D4": 1.04, "B2GP-PLYP-D3(BJ)": 1.06, "CCSD(T)": 1.17}, {"member": "e⁻ + Zn(CH2tBu)Cl → Zn(CH2tBu) + Cl⁻ (X = CH2tBu, neopentyl)", "ωB97M-V": 1.11, "PBE0-D3(BJ)": 1.09, "r²SCAN-D4": 1.08, "B2GP-PLYP-D3(BJ)": 1.1}, {"member": "e⁻ + Zn(CH2SiMe3)Cl → Zn(CH2SiMe3) + Cl⁻ (X = CH2SiMe3, trimethylsilylmethyl)", "ωB97M-V": 1.1, "PBE0-D3(BJ)": 1.09, "r²SCAN-D4": 1.07, "B2GP-PLYP-D3(BJ)": 1.1}, {"member": "e⁻ + Zn(CH2Ph)Cl → Zn(CH2Ph) + Cl⁻ (X = CH2Ph, benzyl)", "ωB97M-V": 1.0, "PBE0-D3(BJ)": 0.95, "r²SCAN-D4": 0.92, "B2GP-PLYP-D3(BJ)": 0.99}, {"member": "e⁻ + Zn(SiCl3)Cl → Zn(SiCl3) + Cl⁻ (X = SiCl3, trichlorosilyl)", "ωB97M-V": 0.91, "PBE0-D3(BJ)": 0.87, "r²SCAN-D4": 0.89, "B2GP-PLYP-D3(BJ)": 0.9, "CCSD(T)": 1.02}, {"member": "e⁻ + Zn(GeH3)Cl → Zn(GeH3) + Cl⁻ (X = GeH3, germyl)", "ωB97M-V": 0.96, "PBE0-D3(BJ)": 0.95, "r²SCAN-D4": 0.96, "B2GP-PLYP-D3(BJ)": 0.97, "CCSD(T)": 1.08}, {"member": "e⁻ + ZnFCl → ZnF + Cl⁻ (X = F)", "ωB97M-V": 0.81, "PBE0-D3(BJ)": 0.79, "r²SCAN-D4": 0.78, "B2GP-PLYP-D3(BJ)": 0.78, "CCSD(T)": 0.92}, {"member": "e⁻ + ZnCl2 → ZnCl + Cl⁻ (X = Cl)", "ωB97M-V": 0.82, "PBE0-D3(BJ)": 0.8, "r²SCAN-D4": 0.79, "B2GP-PLYP-D3(BJ)": 0.8, "CCSD(T)": 0.95}, {"member": "e⁻ + ZnClBr → ZnBr + Cl⁻ (X = Br)", "ωB97M-V": 0.79, "PBE0-D3(BJ)": 0.76, "r²SCAN-D4": 0.76, "B2GP-PLYP-D3(BJ)": 0.77, "CCSD(T)": 0.91}, {"member": "e⁻ + ZnClI → ZnI + Cl⁻ (X = I)", "ωB97M-V": 0.75, "PBE0-D3(BJ)": 0.72, "r²SCAN-D4": 0.72, "B2GP-PLYP-D3(BJ)": 0.73, "CCSD(T)": 0.87}, {"member": "e⁻ + ZnCl(NH2) → Zn(NH2) + Cl⁻ (X = NH2, amido)", "ωB97M-V": 1.04, "PBE0-D3(BJ)": 1.01, "r²SCAN-D4": 0.98, "B2GP-PLYP-D3(BJ)": 1.02, "CCSD(T)": 1.16}, {"member": "e⁻ + ZnCl(NMe2) → Zn(NMe2) + Cl⁻ (X = NMe2, dimethylamido)", "ωB97M-V": 1.03, "PBE0-D3(BJ)": 1.01, "r²SCAN-D4": 0.96, "B2GP-PLYP-D3(BJ)": 1.02, "CCSD(T)": 1.15}, {"member": "e⁻ + ZnCl(NEtMe) → Zn(NEtMe) + Cl⁻ (X = NEtMe, ethylmethylamido)", "ωB97M-V": 1.07, "PBE0-D3(BJ)": 1.05, "r²SCAN-D4": 1.02, "B2GP-PLYP-D3(BJ)": 1.06, "CCSD(T)": 1.17}, {"member": "e⁻ + ZnCl(NEt2) → Zn(NEt2) + Cl⁻ (X = NEt2, diethylamido)", "ωB97M-V": 1.11, "PBE0-D3(BJ)": 1.09, "r²SCAN-D4": 1.05, "B2GP-PLYP-D3(BJ)": 1.1}, {"member": "e⁻ + ZnCl(NiPr2) → Zn(NiPr2) + Cl⁻ (X = NiPr2, diisopropylamido)", "ωB97M-V": 1.12, "PBE0-D3(BJ)": 1.11, "r²SCAN-D4": 1.07, "B2GP-PLYP-D3(BJ)": 1.11}, {"member": "e⁻ + ZnCl(NC4H8) → Zn(NC4H8) + Cl⁻ (X = NC4H8, pyrrolidino)", "ωB97M-V": 1.03, "PBE0-D3(BJ)": 0.99, "r²SCAN-D4": 0.93, "B2GP-PLYP-D3(BJ)": 1.01, "CCSD(T)": 1.13}, {"member": "e⁻ + ZnCl(NSi2H6) → Zn(NSi2H6) + Cl⁻ (X = NSi2H6, disilylamido)", "ωB97M-V": 0.95, "PBE0-D3(BJ)": 0.94, "r²SCAN-D4": 0.91, "B2GP-PLYP-D3(BJ)": 0.95, "CCSD(T)": 1.06}, {"member": "e⁻ + ZnCl(hmds) → Zn(hmds) + Cl⁻ (X = hmds, bis(trimethylsilyl)amido)", "ωB97M-V": 1.06, "PBE0-D3(BJ)": 1.06, "r²SCAN-D4": 1.03, "B2GP-PLYP-D3(BJ)": 1.06}, {"member": "e⁻ + ZnCl(OH) → Zn(OH) + Cl⁻ (X = OH, hydroxo)", "ωB97M-V": 0.92, "PBE0-D3(BJ)": 0.9, "r²SCAN-D4": 0.88, "B2GP-PLYP-D3(BJ)": 0.9, "CCSD(T)": 1.04}, {"member": "e⁻ + ZnCl(OMe) → Zn(OMe) + Cl⁻ (X = OMe, methoxo)", "ωB97M-V": 0.9, "PBE0-D3(BJ)": 0.87, "r²SCAN-D4": 0.84, "B2GP-PLYP-D3(BJ)": 0.89, "CCSD(T)": 1.01}, {"member": "e⁻ + ZnCl(OEt) → Zn(OEt) + Cl⁻ (X = OEt, ethoxo)", "ωB97M-V": 0.93, "PBE0-D3(BJ)": 0.9, "r²SCAN-D4": 0.87, "B2GP-PLYP-D3(BJ)": 0.91, "CCSD(T)": 1.02}, {"member": "e⁻ + ZnCl(OiPr) → Zn(OiPr) + Cl⁻ (X = OiPr, isopropoxo)", "ωB97M-V": 0.92, "PBE0-D3(BJ)": 0.9, "r²SCAN-D4": 0.87, "B2GP-PLYP-D3(BJ)": 0.91, "CCSD(T)": 1.02}, {"member": "e⁻ + ZnCl(OtBu) → Zn(OtBu) + Cl⁻ (X = OtBu, tert-butoxo)", "ωB97M-V": 0.94, "PBE0-D3(BJ)": 0.92, "r²SCAN-D4": 0.88, "B2GP-PLYP-D3(BJ)": 0.93}, {"member": "e⁻ + ZnCl(OCH2CF3) → Zn(OCH2CF3) + Cl⁻ (X = OCH2CF3, 2,2,2-trifluoroethoxo)", "ωB97M-V": 0.89, "PBE0-D3(BJ)": 0.86, "r²SCAN-D4": 0.84, "B2GP-PLYP-D3(BJ)": 0.87}, {"member": "e⁻ + ZnCl(OPh) → Zn(OPh) + Cl⁻ (X = OPh, phenoxo)", "ωB97M-V": 0.88, "PBE0-D3(BJ)": 0.85, "r²SCAN-D4": 0.82, "B2GP-PLYP-D3(BJ)": 0.86}, {"member": "e⁻ + ZnCl(OSiH3) → Zn(OSiH3) + Cl⁻ (X = OSiH3, siloxo)", "ωB97M-V": 0.89, "PBE0-D3(BJ)": 0.88, "r²SCAN-D4": 0.85, "B2GP-PLYP-D3(BJ)": 0.88, "CCSD(T)": 1.0}, {"member": "e⁻ + ZnCl(StBu) → Zn(StBu) + Cl⁻ (X = StBu, tert-butanethiolato)", "ωB97M-V": 0.95, "PBE0-D3(BJ)": 0.92, "r²SCAN-D4": 0.91, "B2GP-PLYP-D3(BJ)": 0.93}, {"member": "e⁻ + ZnCl(O2CH) → Zn(O2CH) + Cl⁻ (X = O2CH, formato)", "ωB97M-V": 0.83, "PBE0-D3(BJ)": 0.81, "r²SCAN-D4": 0.78, "B2GP-PLYP-D3(BJ)": 0.82, "CCSD(T)": 0.96}, {"member": "e⁻ + ZnCl(OAc) → Zn(OAc) + Cl⁻ (X = OAc, acetato)", "ωB97M-V": 0.88, "PBE0-D3(BJ)": 0.86, "r²SCAN-D4": 0.83, "B2GP-PLYP-D3(BJ)": 0.86, "CCSD(T)": 0.99}, {"member": "e⁻ + ZnCl(acac) → Zn(acac) + Cl⁻ (X = acac, acetylacetonato)", "ωB97M-V": 1.04, "PBE0-D3(BJ)": 1.02, "r²SCAN-D4": 0.99, "B2GP-PLYP-D3(BJ)": 1.03}, {"member": "e⁻ + ZnCl(hfac) → Zn(hfac) + Cl⁻ (X = hfac, hexafluoroacetylacetonato)", "ωB97M-V": 0.88, "PBE0-D3(BJ)": 0.87, "r²SCAN-D4": 0.84, "B2GP-PLYP-D3(BJ)": 0.87}, {"member": "e⁻ + ZnCl(Me-amd) → Zn(Me-amd) + Cl⁻ (X = Me-amd, N,N'-dimethylacetamidinato)", "ωB97M-V": 1.11, "PBE0-D3(BJ)": 1.1, "r²SCAN-D4": 1.05, "B2GP-PLYP-D3(BJ)": 1.11}, {"member": "e⁻ + ZnCl(iPr-amd) → Zn(iPr-amd) + Cl⁻ (X = iPr-amd, N,N'-diisopropylacetamidinato)", "ωB97M-V": 1.15, "PBE0-D3(BJ)": 1.14, "r²SCAN-D4": 1.09, "B2GP-PLYP-D3(BJ)": 1.15}, {"member": "e⁻ + ZnCl(dmae) → Zn(dmae) + Cl⁻ (X = dmae, 2-dimethylaminoethoxo)", "ωB97M-V": 1.15, "PBE0-D3(BJ)": 1.13, "r²SCAN-D4": 1.09, "B2GP-PLYP-D3(BJ)": 1.16}, {"member": "e⁻ + ZnCl(dmp) → Zn(dmp) + Cl⁻ (X = dmp, 3-dimethylaminopropyl)", "ωB97M-V": 1.36, "PBE0-D3(BJ)": 1.33, "r²SCAN-D4": 1.3, "B2GP-PLYP-D3(BJ)": 1.37}], "agreement": {"margin": 0.05, "all methods": {"on_each_member's_sign": {"agree": 39, "disagree": 0}, "on_each_pair's_order": {"agree": 519, "disagree": 0, "too_close_to_tell": 222}}, "PBE0-D3(BJ) against ωB97M-V": {"on_each_member's_sign": {"agree": 39, "disagree": 0}, "on_each_pair's_order": {"agree": 546, "disagree": 0, "too_close_to_tell": 195}, "mean_difference": -0.0223, "mean_absolute_difference_as_percent_of_the_mean_size": 2.3, "mean_absolute_difference_in_changes_between_members_as_percent_of_their_mean_size": 8.4}, "r²SCAN-D4 against ωB97M-V": {"on_each_member's_sign": {"agree": 39, "disagree": 0}, "on_each_pair's_order": {"agree": 529, "disagree": 0, "too_close_to_tell": 212}, "mean_difference": -0.0474, "mean_absolute_difference_as_percent_of_the_mean_size": 4.8, "mean_absolute_difference_in_changes_between_members_as_percent_of_their_mean_size": 14.3}, "B2GP-PLYP-D3(BJ) against ωB97M-V": {"on_each_member's_sign": {"agree": 39, "disagree": 0}, "on_each_pair's_order": {"agree": 552, "disagree": 0, "too_close_to_tell": 189}, "mean_difference": -0.0108, "mean_absolute_difference_as_percent_of_the_mean_size": 1.3, "mean_absolute_difference_in_changes_between_members_as_percent_of_their_mean_size": 7.4}, "CCSD(T) against ωB97M-V": {"on_each_member's_sign": {"agree": 23, "disagree": 0}, "on_each_pair's_order": {"agree": 180, "disagree": 0, "too_close_to_tell": 73}, "mean_difference": 0.11, "mean_absolute_difference_as_percent_of_the_mean_size": 11.8, "mean_absolute_difference_in_changes_between_members_as_percent_of_their_mean_size": 11.6}}}, {"quantity": "the threshold at 0 K of dissociative ionisation, in eV", "methods_and_checks": ["A threshold is the least energy that an electron has to bring for the parts at rest, with no barrier or resonance calculated, and a negative one means that the step gives out energy. Single points in PySCF, in a triple-zeta basis with diffuse functions (quadruple zeta for CCSD(T)), on ωB97X-D3(BJ) structures, with a shared spin–orbit shift and, unless the value is vertical, zero-point energy. A member may never have been made. Each ion has the lowest form that any start reached. Other isomers weren't searched for, and may lie lower. The check that follows covers only the members that are marked as within it. On 16 measured thresholds of dissociative ionisation (of halomethanes, three hydrides and three carbonyls), ωB97M-V is off by a mean of 0.25 eV (2.1%), which passes the limit of 3% that was set beforehand, as do its trends."], "members": [{"member": "e⁻ + ZnCpCl → ZnCp⁺ + Cl + 2 e⁻ (X = Cp)", "ωB97M-V": 11.86, "PBE0-D3(BJ)": 11.87, "r²SCAN-D4": 12.07, "B2GP-PLYP-D3(BJ)": 11.83, "CCSD(T)": 11.89}, {"member": "e⁻ + Zn(allyl)Cl → Zn(allyl)⁺ + Cl + 2 e⁻ (X = allyl, allyl)", "ωB97M-V": 11.58, "PBE0-D3(BJ)": 11.42, "r²SCAN-D4": 11.53, "B2GP-PLYP-D3(BJ)": 11.38, "CCSD(T)": 11.58}, {"member": "e⁻ + ZnHCl → ZnH⁺ + Cl + 2 e⁻ (X = H)", "ωB97M-V": 12.47, "PBE0-D3(BJ)": 12.49, "r²SCAN-D4": 12.71, "B2GP-PLYP-D3(BJ)": 12.44, "CCSD(T)": 12.51}, {"member": "e⁻ + ZnMeCl → ZnMe⁺ + Cl + 2 e⁻ (X = Me)", "ωB97M-V": 11.95, "PBE0-D3(BJ)": 11.92, "r²SCAN-D4": 12.11, "B2GP-PLYP-D3(BJ)": 11.85, "CCSD(T)": 11.98}, {"member": "e⁻ + ZnEtCl → ZnEt⁺ + Cl + 2 e⁻ (X = Et)", "ωB97M-V": 11.64, "PBE0-D3(BJ)": 11.55, "r²SCAN-D4": 11.7, "B2GP-PLYP-D3(BJ)": 11.5, "CCSD(T)": 11.66}, {"member": "e⁻ + Zn(CH2tBu)Cl → Zn(CH2tBu)⁺ + Cl + 2 e⁻ (X = CH2tBu, neopentyl)", "ωB97M-V": 11.43, "PBE0-D3(BJ)": 11.32, "r²SCAN-D4": 11.44, "B2GP-PLYP-D3(BJ)": 11.28}, {"member": "e⁻ + Zn(CH2SiMe3)Cl → Zn(CH2SiMe3)⁺ + Cl + 2 e⁻ (X = CH2SiMe3, trimethylsilylmethyl)", "ωB97M-V": 11.59, "PBE0-D3(BJ)": 11.49, "r²SCAN-D4": 11.6, "B2GP-PLYP-D3(BJ)": 11.49}, {"member": "e⁻ + Zn(CH2Ph)Cl → Zn(CH2Ph)⁺ + Cl + 2 e⁻ (X = CH2Ph, benzyl)", "ωB97M-V": 11.39, "PBE0-D3(BJ)": 11.16, "r²SCAN-D4": 11.24, "B2GP-PLYP-D3(BJ)": 11.13}, {"member": "e⁻ + Zn(SiCl3)Cl → Zn(SiCl3)⁺ + Cl + 2 e⁻ (X = SiCl3, trichlorosilyl)", "ωB97M-V": 11.73, "PBE0-D3(BJ)": 11.68, "r²SCAN-D4": 11.83, "B2GP-PLYP-D3(BJ)": 11.63, "CCSD(T)": 11.79}, {"member": "e⁻ + Zn(GeH3)Cl → Zn(GeH3)⁺ + Cl + 2 e⁻ (X = GeH3, germyl)", "ωB97M-V": 11.37, "PBE0-D3(BJ)": 11.34, "r²SCAN-D4": 11.57, "B2GP-PLYP-D3(BJ)": 11.27, "CCSD(T)": 11.44}, {"member": "e⁻ + ZnFCl → ZnF⁺ + Cl + 2 e⁻ (X = F)", "ωB97M-V": 13.78, "PBE0-D3(BJ)": 13.81, "r²SCAN-D4": 14.01, "B2GP-PLYP-D3(BJ)": 13.73, "CCSD(T)": 13.78}, {"member": "e⁻ + ZnCl2 → ZnCl⁺ + Cl + 2 e⁻ (X = Cl)", "ωB97M-V": 13.28, "PBE0-D3(BJ)": 13.29, "r²SCAN-D4": 13.49, "B2GP-PLYP-D3(BJ)": 13.23, "CCSD(T)": 13.34}, {"member": "e⁻ + ZnClBr → ZnBr⁺ + Cl + 2 e⁻ (X = Br)", "ωB97M-V": 13.02, "PBE0-D3(BJ)": 13.01, "r²SCAN-D4": 13.21, "B2GP-PLYP-D3(BJ)": 12.95, "CCSD(T)": 13.08}, {"member": "e⁻ + ZnClI → ZnI⁺ + Cl + 2 e⁻ (X = I)", "ωB97M-V": 12.62, "PBE0-D3(BJ)": 12.59, "r²SCAN-D4": 12.79, "B2GP-PLYP-D3(BJ)": 12.51, "CCSD(T)": 12.64}, {"member": "e⁻ + ZnCl(NH2) → Zn(NH2)⁺ + Cl + 2 e⁻ (X = NH2, amido)", "ωB97M-V": 12.59, "PBE0-D3(BJ)": 12.54, "r²SCAN-D4": 12.7, "B2GP-PLYP-D3(BJ)": 12.48, "CCSD(T)": 12.61}, {"member": "e⁻ + ZnCl(NMe2) → Zn(NMe2)⁺ + Cl + 2 e⁻ (X = NMe2, dimethylamido)", "note": "In ωB97M-V the form found of Zn(NMe2)⁺ lies 1.19 eV above Zn and NMe2⁺ (rearranged), so it's at best metastable, and a loose complex of those would be lower.", "ωB97M-V": 11.89, "PBE0-D3(BJ)": 11.67, "r²SCAN-D4": 11.7, "B2GP-PLYP-D3(BJ)": 11.78, "CCSD(T)": 12.04}, {"member": "e⁻ + ZnCl(NEtMe) → Zn(NEtMe)⁺ + Cl + 2 e⁻ (X = NEtMe, ethylmethylamido)", "note": "In ωB97M-V the form found of Zn(NEtMe)⁺ lies 1.65 eV above Zn and NEtMe⁺ (rearranged), so it's at best metastable, and a loose complex of those would be lower.", "ωB97M-V": 11.84, "PBE0-D3(BJ)": 11.61, "r²SCAN-D4": 11.65, "B2GP-PLYP-D3(BJ)": 11.74, "CCSD(T)": 11.99}, {"member": "e⁻ + ZnCl(NEt2) → Zn(NEt2)⁺ + Cl + 2 e⁻ (X = NEt2, diethylamido)", "note": "In ωB97M-V the form found of Zn(NEt2)⁺ lies 1.62 eV above Zn and NEt2⁺ (rearranged), so it's at best metastable, and a loose complex of those would be lower.", "ωB97M-V": 11.79, "PBE0-D3(BJ)": 11.57, "r²SCAN-D4": 11.6, "B2GP-PLYP-D3(BJ)": 11.7}, {"member": "e⁻ + ZnCl(NiPr2) → Zn(NiPr2)⁺ + Cl + 2 e⁻ (X = NiPr2, diisopropylamido)", "note": "In ωB97M-V the form found of Zn(NiPr2)⁺ lies 1.93 eV above Zn and NiPr2⁺ (rearranged), so it's at best metastable, and a loose complex of those would be lower. The singlet of Zn(NiPr2)⁺ lies too close to its triplet to be sure of its spin.", "ωB97M-V": 11.67, "PBE0-D3(BJ)": 11.44, "r²SCAN-D4": 11.45, "B2GP-PLYP-D3(BJ)": 11.57}, {"member": "e⁻ + ZnCl(NC4H8) → Zn(NC4H8)⁺ + Cl + 2 e⁻ (X = NC4H8, pyrrolidino)", "ωB97M-V": 11.63, "PBE0-D3(BJ)": 11.4, "r²SCAN-D4": 11.42, "B2GP-PLYP-D3(BJ)": 11.54, "CCSD(T)": 11.79}, {"member": "e⁻ + ZnCl(NSi2H6) → Zn(NSi2H6)⁺ + Cl + 2 e⁻ (X = NSi2H6, disilylamido)", "ωB97M-V": 12.68, "PBE0-D3(BJ)": 12.64, "r²SCAN-D4": 12.8, "B2GP-PLYP-D3(BJ)": 12.57, "CCSD(T)": 12.71}, {"member": "e⁻ + ZnCl(hmds) → Zn(hmds)⁺ + Cl + 2 e⁻ (X = hmds, bis(trimethylsilyl)amido)", "ωB97M-V": 11.95, "PBE0-D3(BJ)": 11.81, "r²SCAN-D4": 11.89, "B2GP-PLYP-D3(BJ)": 11.91}, {"member": "e⁻ + ZnCl(OH) → Zn(OH)⁺ + Cl + 2 e⁻ (X = OH, hydroxo)", "ωB97M-V": 13.14, "PBE0-D3(BJ)": 13.14, "r²SCAN-D4": 13.31, "B2GP-PLYP-D3(BJ)": 13.06, "CCSD(T)": 13.16}, {"member": "e⁻ + ZnCl(OMe) → Zn(OMe)⁺ + Cl + 2 e⁻ (X = OMe, methoxo)", "note": "In ωB97M-V the form found of Zn(OMe)⁺ lies 0.17 eV above Zn and OCH3⁺ (rearranged), so it's at best metastable, and a loose complex of those would be lower.", "ωB97M-V": 12.89, "PBE0-D3(BJ)": 12.81, "r²SCAN-D4": 12.91, "B2GP-PLYP-D3(BJ)": 12.75, "CCSD(T)": 12.87}, {"member": "e⁻ + ZnCl(OEt) → Zn(OEt)⁺ + Cl + 2 e⁻ (X = OEt, ethoxo)", "note": "In ωB97M-V the form found of Zn(OEt)⁺ lies 0.81 eV above Zn and OEt⁺ (rearranged), so it's at best metastable, and a loose complex of those would be lower.", "ωB97M-V": 12.66, "PBE0-D3(BJ)": 12.58, "r²SCAN-D4": 12.68, "B2GP-PLYP-D3(BJ)": 12.59, "CCSD(T)": 12.64}, {"member": "e⁻ + ZnCl(OiPr) → Zn(OiPr)⁺ + Cl + 2 e⁻ (X = OiPr, isopropoxo)", "note": "In ωB97M-V the form found of Zn(OiPr)⁺ lies 1.31 eV above Zn and OiPr⁺ (rearranged), so it's at best metastable, and a loose complex of those would be lower.", "ωB97M-V": 12.57, "PBE0-D3(BJ)": 12.46, "r²SCAN-D4": 12.54, "B2GP-PLYP-D3(BJ)": 12.47, "CCSD(T)": 12.55}, {"member": "e⁻ + ZnCl(OtBu) → Zn(OtBu)⁺ + Cl + 2 e⁻ (X = OtBu, tert-butoxo)", "note": "In ωB97M-V the form found of Zn(OtBu)⁺ lies 0.97 eV above Zn and OtBu⁺ (rearranged), so it's at best metastable, and a loose complex of those would be lower.", "ωB97M-V": 12.53, "PBE0-D3(BJ)": 12.41, "r²SCAN-D4": 12.48, "B2GP-PLYP-D3(BJ)": 12.42}, {"member": "e⁻ + ZnCl(OCH2CF3) → Zn(OCH2CF3)⁺ (rearranged) + Cl + 2 e⁻ (X = OCH2CF3, 2,2,2-trifluoroethoxo)", "note": "Zn(OCH2CF3)⁺ has 1 new Zn–F contact at a bonding distance (2.05 Å). So this value isn't comparable with an intact ion's.", "ωB97M-V": 12.76, "PBE0-D3(BJ)": 12.76, "r²SCAN-D4": 12.82, "B2GP-PLYP-D3(BJ)": 12.72}, {"member": "e⁻ + ZnCl(OPh) → Zn(OPh)⁺ + Cl + 2 e⁻ (X = OPh, phenoxo)", "note": "The singlet of Zn(OPh)⁺ lies too close to its triplet to be sure of its spin.", "ωB97M-V": 11.97, "PBE0-D3(BJ)": 11.83, "r²SCAN-D4": 11.91, "B2GP-PLYP-D3(BJ)": 11.98}, {"member": "e⁻ + ZnCl(OSiH3) → Zn(OSiH3)⁺ + Cl + 2 e⁻ (X = OSiH3, siloxo)", "note": "In ωB97M-V the form found of Zn(OSiH3)⁺ lies 0.60 eV above Zn and SiH3O⁺ (rearranged), so it's at best metastable, and a loose complex of those would be lower.", "ωB97M-V": 13.21, "PBE0-D3(BJ)": 13.16, "r²SCAN-D4": 13.3, "B2GP-PLYP-D3(BJ)": 13.1, "CCSD(T)": 13.21}, {"member": "e⁻ + ZnCl(StBu) → Zn(StBu)⁺ + Cl + 2 e⁻ (X = StBu, tert-butanethiolato)", "ωB97M-V": 12.02, "PBE0-D3(BJ)": 11.94, "r²SCAN-D4": 12.07, "B2GP-PLYP-D3(BJ)": 11.94}, {"member": "e⁻ + ZnCl(O2CH) → Zn(O2CH)⁺ + Cl + 2 e⁻ (X = O2CH, formato)", "ωB97M-V": 12.66, "PBE0-D3(BJ)": 12.65, "r²SCAN-D4": 12.79, "B2GP-PLYP-D3(BJ)": 12.61, "CCSD(T)": 12.7}, {"member": "e⁻ + ZnCl(OAc) → Zn(OAc)⁺ + Cl + 2 e⁻ (X = OAc, acetato)", "ωB97M-V": 12.4, "PBE0-D3(BJ)": 12.37, "r²SCAN-D4": 12.49, "B2GP-PLYP-D3(BJ)": 12.34, "CCSD(T)": 12.43}, {"member": "e⁻ + ZnCl(acac) → Zn(acac)⁺ + Cl + 2 e⁻ (X = acac, acetylacetonato)", "ωB97M-V": 11.4, "PBE0-D3(BJ)": 11.36, "r²SCAN-D4": 11.48, "B2GP-PLYP-D3(BJ)": 11.34}, {"member": "e⁻ + ZnCl(hfac) → Zn(hfac)⁺ + Cl + 2 e⁻ (X = hfac, hexafluoroacetylacetonato)", "ωB97M-V": 12.28, "PBE0-D3(BJ)": 12.26, "r²SCAN-D4": 12.39, "B2GP-PLYP-D3(BJ)": 12.23}, {"member": "e⁻ + ZnCl(Me-amd) → Zn(Me-amd)⁺ + Cl + 2 e⁻ (X = Me-amd, N,N'-dimethylacetamidinato)", "ωB97M-V": 11.23, "PBE0-D3(BJ)": 11.18, "r²SCAN-D4": 11.28, "B2GP-PLYP-D3(BJ)": 11.13}, {"member": "e⁻ + ZnCl(iPr-amd) → Zn(iPr-amd)⁺ + Cl + 2 e⁻ (X = iPr-amd, N,N'-diisopropylacetamidinato)", "ωB97M-V": 11.09, "PBE0-D3(BJ)": 11.02, "r²SCAN-D4": 11.11, "B2GP-PLYP-D3(BJ)": 10.98}, {"member": "e⁻ + ZnCl(dmae) → Zn(dmae)⁺ + Cl + 2 e⁻ (X = dmae, 2-dimethylaminoethoxo)", "note": "In ωB97M-V the form found of Zn(dmae)⁺ lies 0.26 eV above Zn and dmae⁺ (rearranged), so it's at best metastable, and a loose complex of those would be lower.", "ωB97M-V": 11.3, "PBE0-D3(BJ)": 11.25, "r²SCAN-D4": 11.35, "B2GP-PLYP-D3(BJ)": 11.19}, {"member": "e⁻ + ZnCl(dmp) → Zn(dmp)⁺ + Cl + 2 e⁻ (X = dmp, 3-dimethylaminopropyl)", "ωB97M-V": 10.58, "PBE0-D3(BJ)": 10.51, "r²SCAN-D4": 10.62, "B2GP-PLYP-D3(BJ)": 10.46}], "agreement": {"margin": 0.05, "all methods": {"on_each_member's_sign": {"agree": 39, "disagree": 0}, "on_each_pair's_order": {"agree": 667, "disagree": 25, "too_close_to_tell": 49}}, "PBE0-D3(BJ) against ωB97M-V": {"on_each_member's_sign": {"agree": 39, "disagree": 0}, "on_each_pair's_order": {"agree": 690, "disagree": 5, "too_close_to_tell": 46}, "mean_difference": -0.0803, "mean_absolute_difference_as_percent_of_the_mean_size": 0.7, "mean_absolute_difference_in_changes_between_members_as_percent_of_their_mean_size": 10.7}, "r²SCAN-D4 against ωB97M-V": {"on_each_member's_sign": {"agree": 39, "disagree": 0}, "on_each_pair's_order": {"agree": 672, "disagree": 15, "too_close_to_tell": 54}, "mean_difference": 0.041, "mean_absolute_difference_as_percent_of_the_mean_size": 0.9, "mean_absolute_difference_in_changes_between_members_as_percent_of_their_mean_size": 18.2}, "B2GP-PLYP-D3(BJ) against ωB97M-V": {"on_each_member's_sign": {"agree": 39, "disagree": 0}, "on_each_pair's_order": {"agree": 701, "disagree": 1, "too_close_to_tell": 39}, "mean_difference": -0.0928, "mean_absolute_difference_as_percent_of_the_mean_size": 0.8, "mean_absolute_difference_in_changes_between_members_as_percent_of_their_mean_size": 6.1}, "CCSD(T) against ωB97M-V": {"on_each_member's_sign": {"agree": 23, "disagree": 0}, "on_each_pair's_order": {"agree": 234, "disagree": 1, "too_close_to_tell": 18}, "mean_difference": 0.0404, "mean_absolute_difference_as_percent_of_the_mean_size": 0.4, "mean_absolute_difference_in_changes_between_members_as_percent_of_their_mean_size": 7.3}}}, {"quantity": "the threshold at 0 K of dissociative attachment, with the electron on what remains, in eV", "methods_and_checks": ["A threshold is the least energy that an electron has to bring for the parts at rest, with no barrier or resonance calculated, and a negative one means that the step gives out energy. Single points in PySCF, in a triple-zeta basis with diffuse functions (quadruple zeta for CCSD(T)), on ωB97X-D3(BJ) structures, with a shared spin–orbit shift and, unless the value is vertical, zero-point energy. A member may never have been made. Each ion has the lowest form that any start reached. Other isomers weren't searched for, and may lie lower. Thresholds of attachment aren't checked against measurements."], "members": [{"member": "e⁻ + ZnCpCl → ZnCp⁻ + Cl (X = Cp)", "ωB97M-V": 2.58, "PBE0-D3(BJ)": 2.54, "r²SCAN-D4": 2.6, "B2GP-PLYP-D3(BJ)": 2.42, "CCSD(T)": 2.69}, {"member": "e⁻ + Zn(allyl)Cl → Zn(allyl)⁻ + Cl (X = allyl, allyl)", "ωB97M-V": 3.39, "PBE0-D3(BJ)": 3.33, "r²SCAN-D4": 3.36, "B2GP-PLYP-D3(BJ)": 3.33, "CCSD(T)": 3.42}, {"member": "e⁻ + ZnHCl → ZnH⁻ + Cl (X = H)", "ωB97M-V": 3.82, "PBE0-D3(BJ)": 3.79, "r²SCAN-D4": 3.87, "B2GP-PLYP-D3(BJ)": 3.85, "CCSD(T)": 3.85}, {"member": "e⁻ + ZnMeCl → ZnMe⁻ + Cl (X = Me)", "ωB97M-V": 3.89, "PBE0-D3(BJ)": 3.87, "r²SCAN-D4": 3.93, "B2GP-PLYP-D3(BJ)": 3.85, "CCSD(T)": 3.89}, {"member": "e⁻ + ZnEtCl → ZnEt⁻ + Cl (X = Et)", "ωB97M-V": 3.88, "PBE0-D3(BJ)": 3.87, "r²SCAN-D4": 3.93, "B2GP-PLYP-D3(BJ)": 3.85, "CCSD(T)": 3.88}, {"member": "e⁻ + Zn(CH2tBu)Cl → Zn(CH2tBu)⁻ + Cl (X = CH2tBu, neopentyl)", "ωB97M-V": 3.85, "PBE0-D3(BJ)": 3.84, "r²SCAN-D4": 3.89, "B2GP-PLYP-D3(BJ)": 3.82}, {"member": "e⁻ + Zn(CH2SiMe3)Cl → Zn(CH2SiMe3)⁻ + Cl (X = CH2SiMe3, trimethylsilylmethyl)", "ωB97M-V": 3.59, "PBE0-D3(BJ)": 3.59, "r²SCAN-D4": 3.64, "B2GP-PLYP-D3(BJ)": 3.56}, {"member": "e⁻ + Zn(CH2Ph)Cl → Zn(CH2Ph)⁻ + Cl (X = CH2Ph, benzyl)", "ωB97M-V": 3.27, "PBE0-D3(BJ)": 3.19, "r²SCAN-D4": 3.21, "B2GP-PLYP-D3(BJ)": 3.18}, {"member": "e⁻ + Zn(SiCl3)Cl → Zn(SiCl3)⁻ + Cl (X = SiCl3, trichlorosilyl)", "ωB97M-V": 2.04, "PBE0-D3(BJ)": 2.07, "r²SCAN-D4": 2.23, "B2GP-PLYP-D3(BJ)": 2.03, "CCSD(T)": 2.11}, {"member": "e⁻ + Zn(GeH3)Cl → Zn(GeH3)⁻ + Cl (X = GeH3, germyl)", "ωB97M-V": 3.05, "PBE0-D3(BJ)": 3.02, "r²SCAN-D4": 3.1, "B2GP-PLYP-D3(BJ)": 3.06, "CCSD(T)": 3.08}, {"member": "e⁻ + ZnFCl → ZnF⁻ + Cl (X = F)", "ωB97M-V": 2.42, "PBE0-D3(BJ)": 2.43, "r²SCAN-D4": 2.47, "B2GP-PLYP-D3(BJ)": 2.39, "CCSD(T)": 2.5}, {"member": "e⁻ + ZnCl2 → ZnCl⁻ + Cl (X = Cl)", "ωB97M-V": 2.25, "PBE0-D3(BJ)": 2.26, "r²SCAN-D4": 2.32, "B2GP-PLYP-D3(BJ)": 2.21, "CCSD(T)": 2.32}, {"member": "e⁻ + ZnClBr → ZnBr⁻ + Cl (X = Br)", "ωB97M-V": 2.14, "PBE0-D3(BJ)": 2.15, "r²SCAN-D4": 2.21, "B2GP-PLYP-D3(BJ)": 2.09, "CCSD(T)": 2.2}, {"member": "e⁻ + ZnClI → ZnI⁻ + Cl (X = I)", "ωB97M-V": 2.0, "PBE0-D3(BJ)": 2.01, "r²SCAN-D4": 2.08, "B2GP-PLYP-D3(BJ)": 1.97, "CCSD(T)": 2.07}, {"member": "e⁻ + ZnCl(NH2) → Zn(NH2)⁻ + Cl (X = NH2, amido)", "ωB97M-V": 3.41, "PBE0-D3(BJ)": 3.4, "r²SCAN-D4": 3.43, "B2GP-PLYP-D3(BJ)": 3.36, "CCSD(T)": 3.44}, {"member": "e⁻ + ZnCl(NMe2) → Zn(NMe2)⁻ + Cl (X = NMe2, dimethylamido)", "ωB97M-V": 3.2, "PBE0-D3(BJ)": 3.18, "r²SCAN-D4": 3.18, "B2GP-PLYP-D3(BJ)": 3.18, "CCSD(T)": 3.25}, {"member": "e⁻ + ZnCl(NEtMe) → Zn(NEtMe)⁻ + Cl (X = NEtMe, ethylmethylamido)", "ωB97M-V": 3.27, "PBE0-D3(BJ)": 3.27, "r²SCAN-D4": 3.27, "B2GP-PLYP-D3(BJ)": 3.26, "CCSD(T)": 3.32}, {"member": "e⁻ + ZnCl(NEt2) → Zn(NEt2)⁻ + Cl (X = NEt2, diethylamido)", "ωB97M-V": 3.35, "PBE0-D3(BJ)": 3.35, "r²SCAN-D4": 3.36, "B2GP-PLYP-D3(BJ)": 3.33}, {"member": "e⁻ + ZnCl(NiPr2) → Zn(NiPr2)⁻ + Cl (X = NiPr2, diisopropylamido)", "ωB97M-V": 3.38, "PBE0-D3(BJ)": 3.4, "r²SCAN-D4": 3.41, "B2GP-PLYP-D3(BJ)": 3.38}, {"member": "e⁻ + ZnCl(NC4H8) → Zn(NC4H8)⁻ + Cl (X = NC4H8, pyrrolidino)", "ωB97M-V": 3.19, "PBE0-D3(BJ)": 3.18, "r²SCAN-D4": 3.17, "B2GP-PLYP-D3(BJ)": 3.16, "CCSD(T)": 3.2}, {"member": "e⁻ + ZnCl(NSi2H6) → Zn(NSi2H6)⁻ + Cl (X = NSi2H6, disilylamido)", "ωB97M-V": 2.42, "PBE0-D3(BJ)": 2.41, "r²SCAN-D4": 2.43, "B2GP-PLYP-D3(BJ)": 2.42, "CCSD(T)": 2.48}, {"member": "e⁻ + ZnCl(hmds) → Zn(hmds)⁻ + Cl (X = hmds, bis(trimethylsilyl)amido)", "ωB97M-V": 2.84, "PBE0-D3(BJ)": 2.87, "r²SCAN-D4": 2.92, "B2GP-PLYP-D3(BJ)": 2.82}, {"member": "e⁻ + ZnCl(OH) → Zn(OH)⁻ + Cl (X = OH, hydroxo)", "ωB97M-V": 2.94, "PBE0-D3(BJ)": 2.94, "r²SCAN-D4": 2.98, "B2GP-PLYP-D3(BJ)": 2.9, "CCSD(T)": 2.99}, {"member": "e⁻ + ZnCl(OMe) → Zn(OMe)⁻ + Cl (X = OMe, methoxo)", "ωB97M-V": 2.79, "PBE0-D3(BJ)": 2.79, "r²SCAN-D4": 2.82, "B2GP-PLYP-D3(BJ)": 2.78, "CCSD(T)": 2.84}, {"member": "e⁻ + ZnCl(OEt) → Zn(OEt)⁻ + Cl (X = OEt, ethoxo)", "ωB97M-V": 2.8, "PBE0-D3(BJ)": 2.8, "r²SCAN-D4": 2.84, "B2GP-PLYP-D3(BJ)": 2.77, "CCSD(T)": 2.84}, {"member": "e⁻ + ZnCl(OiPr) → Zn(OiPr)⁻ + Cl (X = OiPr, isopropoxo)", "ωB97M-V": 2.77, "PBE0-D3(BJ)": 2.79, "r²SCAN-D4": 2.82, "B2GP-PLYP-D3(BJ)": 2.75, "CCSD(T)": 2.81}, {"member": "e⁻ + ZnCl(OtBu) → Zn(OtBu)⁻ + Cl (X = OtBu, tert-butoxo)", "ωB97M-V": 2.81, "PBE0-D3(BJ)": 2.82, "r²SCAN-D4": 2.85, "B2GP-PLYP-D3(BJ)": 2.8}, {"member": "e⁻ + ZnCl(OCH2CF3) → Zn(OCH2CF3)⁻ + Cl (X = OCH2CF3, 2,2,2-trifluoroethoxo)", "ωB97M-V": 2.37, "PBE0-D3(BJ)": 2.36, "r²SCAN-D4": 2.42, "B2GP-PLYP-D3(BJ)": 2.34}, {"member": "e⁻ + ZnCl(OPh) → Zn(OPh)⁻ + Cl (X = OPh, phenoxo)", "ωB97M-V": 2.17, "PBE0-D3(BJ)": 2.15, "r²SCAN-D4": 2.19, "B2GP-PLYP-D3(BJ)": 2.13}, {"member": "e⁻ + ZnCl(OSiH3) → Zn(OSiH3)⁻ + Cl (X = OSiH3, siloxo)", "ωB97M-V": 2.36, "PBE0-D3(BJ)": 2.35, "r²SCAN-D4": 2.37, "B2GP-PLYP-D3(BJ)": 2.35, "CCSD(T)": 2.42}, {"member": "e⁻ + ZnCl(StBu) → Zn(StBu)⁻ + Cl (X = StBu, tert-butanethiolato)", "ωB97M-V": 2.84, "PBE0-D3(BJ)": 2.85, "r²SCAN-D4": 2.92, "B2GP-PLYP-D3(BJ)": 2.8}, {"member": "e⁻ + ZnCl(O2CH) → Zn(O2CH)⁻ (rearranged) + Cl (X = O2CH, formato)", "note": "Zn(O2CH)⁻ has 1 stretched or broken Zn–O bond (3.23 Å). So this value isn't comparable with an intact ion's.", "ωB97M-V": 2.45, "PBE0-D3(BJ)": 2.43, "r²SCAN-D4": 2.51, "B2GP-PLYP-D3(BJ)": 2.38, "CCSD(T)": 2.57}, {"member": "e⁻ + ZnCl(OAc) → Zn(OAc)⁻ (rearranged) + Cl (X = OAc, acetato)", "note": "Zn(OAc)⁻ has 1 stretched or broken Zn–O bond (3.13 Å). So this value isn't comparable with an intact ion's.", "ωB97M-V": 2.65, "PBE0-D3(BJ)": 2.64, "r²SCAN-D4": 2.72, "B2GP-PLYP-D3(BJ)": 2.58, "CCSD(T)": 2.75}, {"member": "e⁻ + ZnCl(acac) → Zn(acac)⁻ + Cl (X = acac, acetylacetonato)", "ωB97M-V": 3.24, "PBE0-D3(BJ)": 3.24, "r²SCAN-D4": 3.31, "B2GP-PLYP-D3(BJ)": 3.22}, {"member": "e⁻ + ZnCl(hfac) → Zn(hfac)⁻ + Cl (X = hfac, hexafluoroacetylacetonato)", "ωB97M-V": 2.05, "PBE0-D3(BJ)": 2.06, "r²SCAN-D4": 2.15, "B2GP-PLYP-D3(BJ)": 2.01}, {"member": "e⁻ + ZnCl(Me-amd) → Zn(Me-amd)⁻ (rearranged) + Cl (X = Me-amd, N,N'-dimethylacetamidinato)", "note": "Zn(Me-amd)⁻ has 1 stretched or broken Zn–N bond (4.43 Å). So this value isn't comparable with an intact ion's.", "ωB97M-V": 3.33, "PBE0-D3(BJ)": 3.34, "r²SCAN-D4": 3.35, "B2GP-PLYP-D3(BJ)": 3.29}, {"member": "e⁻ + ZnCl(iPr-amd) → Zn(iPr-amd)⁻ + Cl (X = iPr-amd, N,N'-diisopropylacetamidinato)", "ωB97M-V": 3.73, "PBE0-D3(BJ)": 3.72, "r²SCAN-D4": 3.73, "B2GP-PLYP-D3(BJ)": 3.7}, {"member": "e⁻ + ZnCl(dmae) → Zn(dmae)⁻ (rearranged) + Cl (X = dmae, 2-dimethylaminoethoxo)", "note": "Zn(dmae)⁻ has 1 stretched or broken Zn–N bond (4.97 Å). So this value isn't comparable with an intact ion's.", "ωB97M-V": 3.47, "PBE0-D3(BJ)": 3.47, "r²SCAN-D4": 3.51, "B2GP-PLYP-D3(BJ)": 3.49}, {"member": "e⁻ + ZnCl(dmp) → Zn(dmp)⁻ (rearranged) + Cl (X = dmp, 3-dimethylaminopropyl)", "note": "Zn(dmp)⁻ has 1 stretched or broken Zn–N bond (4.83 Å). So this value isn't comparable with an intact ion's.", "ωB97M-V": 4.41, "PBE0-D3(BJ)": 4.38, "r²SCAN-D4": 4.45, "B2GP-PLYP-D3(BJ)": 4.42}], "agreement": {"margin": 0.05, "all methods": {"on_each_member's_sign": {"agree": 39, "disagree": 0}, "on_each_pair's_order": {"agree": 680, "disagree": 0, "too_close_to_tell": 61}}, "PBE0-D3(BJ) against ωB97M-V": {"on_each_member's_sign": {"agree": 39, "disagree": 0}, "on_each_pair's_order": {"agree": 697, "disagree": 0, "too_close_to_tell": 44}, "mean_difference": -0.00667, "mean_absolute_difference_as_percent_of_the_mean_size": 0.5, "mean_absolute_difference_in_changes_between_members_as_percent_of_their_mean_size": 3.3}, "r²SCAN-D4 against ωB97M-V": {"on_each_member's_sign": {"agree": 39, "disagree": 0}, "on_each_pair's_order": {"agree": 691, "disagree": 0, "too_close_to_tell": 50}, "mean_difference": 0.0395, "mean_absolute_difference_as_percent_of_the_mean_size": 1.5, "mean_absolute_difference_in_changes_between_members_as_percent_of_their_mean_size": 6.2}, "B2GP-PLYP-D3(BJ) against ωB97M-V": {"on_each_member's_sign": {"agree": 39, "disagree": 0}, "on_each_pair's_order": {"agree": 687, "disagree": 0, "too_close_to_tell": 54}, "mean_difference": -0.0303, "mean_absolute_difference_as_percent_of_the_mean_size": 1.1, "mean_absolute_difference_in_changes_between_members_as_percent_of_their_mean_size": 4.6}, "CCSD(T) against ωB97M-V": {"on_each_member's_sign": {"agree": 23, "disagree": 0}, "on_each_pair's_order": {"agree": 241, "disagree": 0, "too_close_to_tell": 12}, "mean_difference": 0.0526, "mean_absolute_difference_as_percent_of_the_mean_size": 1.8, "mean_absolute_difference_in_changes_between_members_as_percent_of_their_mean_size": 5.3}}}]}